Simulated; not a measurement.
{"film": "amorphous InGaZnO₄ of low density (5.24 g/cm³)", "defect": "a proton", "series": "Protons in whole cells of amorphous In–Ga–Zn oxides, from film to film", "method": "Plane-wave PAW DFT in our DFT code, at the one k-point (¼, ¼, ¼) and at the film's own fixed lattice. r²SCAN found the structures, with the middle of a smooth cutoff at 330 eV in the searches and then at 540 eV. HSE06, DD-PBE0 and HISS are single points at those structures, at 510 eV. DD-PBE0 has 1/ε∞ = 0.307 of exact exchange, by the film's calculated ε∞, and HISS is a double range-separated hybrid. An even number of electrons was relaxed without spin, and then tested for a lower magnetic state in r²SCAN, but not in the hybrids. \"HSE06, relaxed\" has each structure converged again in HSE06. The search alone was at the k-point (½, ½, ½). A site is named by the metals about its O in the perfect film. The proton was relaxed from three starts on every O, and from more on the lower ones, with no anneal of the film. The hydride was relaxed in holes throughout the cell, and again about the lowest. A minimum or a hop wasn't kept if its atoms that move over 0.5 Å are 20 or more, and form a chain across the cell, and so join their own images. A glass can relax for good when it's disturbed. So at low or limiting minima the defect was undone and the film relaxed, and any gain of over 0.05 eV was added back there, and at each minimum that is nearer to that film than to the first. That test can miss a gain, so a low site may still owe some of its depth to one. It can also find a gain that a form hadn't taken, which puts that form too high. At −1, H was also searched throughout the cell as a hydroxyl beside two electrons that metals trap, mostly by drawing two metals together as the O between them made way. That search was at (¼, ¼, ¼), and passed over any form whose undoing left the glass itself lower. Each such form has its own correction for images. It had no hops, so how fast it arises is unknown. The table's energies are r²SCAN single points at 540 eV on the search's structures. An O's lowest minimum may also be one that the search for hops came upon, and the low sites were searched hardest. The cell's lowest were relaxed again at 540 eV. A linear fit of ours, of the hybrids' energies to interatomic distances, then picked any further minima of charge +1 that a hybrid might put under the lowest, and up to three of those were converged too. One was passed over if it lay in another relaxed film, or if its own or a neighbour's undoing showed a gain in r²SCAN, or by that fit one of over half its depth in a hybrid. No value is the fit's. A formation energy has the Fermi level at the same method's conduction edge, with the atoms at rest, counts O from ½O₂ and H from ½H₂, and has Kumagai and Oba's correction for a charge's images, as the mean over the cell's converged structures at that charge. The level is the Fermi level at which the lowest forms that were found at the two charges tie, wherever they lie in the cell. It's counted from that edge, so one in the gap is negative. Lengths, charges and harmonic wavenumbers are r²SCAN's. In, Ga and Zn count as bonded to O within 2.65, 2.35 and 2.5 Å, and to H within 2.45, 2.2 and 2.25. A bond to O is broken or made if it passes that by 0.15 Å on both sides.", "film's_making": "The film is modelled by 8 cubic, periodic and stoichiometric cells of 168 atoms, with no surface and no hydrogen of their own. A learned potential cooled each from a melt, at 10 K/ps from 1,900 to 700 K, in a swollen box that it then released, which left it less dense, with wider voids. r²SCAN relaxed the cells to zero pressure, though a cube keeps a shear stress of about 1 GPa, and aged them: it put a vacancy (neutral, and +2) or a proton at each O, or a hydride beside each metal atom, relaxed, undid that and relaxed again, and kept any form that was over 0.04 eV lower with no O–O or metal–metal bond. A wider search can still find lower ones. A sputtered or ALD film isn't made so, and its structure may differ.", "known_errors": "In six cells of different compositions, r²SCAN's search for the proton went on with more starts at every O and about 70% more hops, which lowered the lowest site in one, by 0.06 eV. An anneal by a learned potential, of 32 ps at up to 900 K, then led to a deeper site in two, by 0.12 and 0.18 eV (9 and 15% of the long-range barrier), or in all six, by up to 0.5, if changes that span the cell count. None of those cells was of lowered density. Some of a site's depth in a hybrid may be a gain of the film's that r²SCAN lacks. The remaining tests were of defects at single sites in such films. Forms in five compositions were relaxed again in cells eight times as large, in r²SCAN at the lower cutoff and with no new search. Some bare vacancies then gave their electrons to the band, and fell by 0.4 to 1.5 eV (30% of r²SCAN's gap or more), so the small cell can hold forms that a film wouldn't. They were all three neutral ones whose filled level lay within 0.3 eV of the conduction edge, three of 13 from there to 0.7, and seven of nine at +1 within 0.6, but none of 13 deeper forms. With electrons kept at the defect, 39 levels moved by 0.05 eV (root mean square; 4% of that gap), and 81 formation energies by 0.06, but 20 others, in which more than five atoms move over 0.5 Å, by 0.18 (15%). At the same structures, 16 r²SCAN levels differed in VASP by 0.04 eV, and 40 formation energies by 0.07 (root mean squares; 3 and 5% of the gap). From each method's conduction edge, 29 levels lay on average 0.57 eV higher in r²SCAN than in the RPA with G₀W₀'s edge, and 0.40 higher in HSE06 (19 and 14% of G₀W₀'s gap). DD-PBE0's and HISS's differed from the RPA's by 2 and 5% of it (root mean squares), though their gaps are 17% wider. Those tests were made before the hydroxyl was searched at −1. With about twice the starts its energy stayed within 0.05 eV at 17 of 24 sites, fell at six, by up to 0.3 eV (about 25% of r²SCAN's gap), and rose at one, by 0.4. A site then also starts from the whole cell's other minima, which lowered about one in eight, by a median of 0.3 eV and up to 1.2. Others may be missed by as much. In cells eight times as large, 20 forms with two electrons trapped beside one H were relaxed again too. Five of the nine whose filled level lay over r²SCAN's conduction edge or within 0.3 eV of it gave them to the band, but none of 11 deeper ones. With their electrons kept, their levels moved by 0.05 eV (root mean square; 3% of r²SCAN's gap). With the hydroxyl, 13 r²SCAN levels differed in VASP by 0.02 eV (2% of the gap), and 11 lay on average 0.57 eV over the RPA's, HSE06's 0.36 over, DD-PBE0's 0.04 under and HISS's 0.06 over (19, 12, 1 and 2% of G₀W₀'s gap). The correction for images puts its whole charge at the H, which by a model of two point charges lowers its level by about 0.02 eV.", "lab_check": "We found no measured thermodynamic level or formation energy of this defect in an amorphous film, so those and their trends with composition are unchecked. r²SCAN and HSE06 make H a shallow donor in crystalline ZnO, In₂O₃ and β-Ga₂O₃, as H or muonium is observed to be, while DD-PBE0 and HISS put its (+1/−1) level 0.3 eV under β-Ga₂O₃'s conduction edge. In dense amorphous InGaZnO₄ each method makes the lowest H⁺ stabler than the lowest H⁻ up to the conduction edge, in all eight cells, and in HSE06 no neutral atom was stable at any of 58 sites, as measured carriers and muons imply. A hydroxyl beside two trapped electrons, which was searched after that check, is stabler than the cell's lowest H⁺ at the edge in one of them in DD-PBE0 and HISS, and in none in r²SCAN or HSE06. With no bar set, H⁻'s filled level there (at the 50 or so sites where it stood out from the valence band) was on average 27% shallower in HSE06 than a measured state that grows with H but may be OH's, and 3 to 6% deeper in HISS and DD-PBE0. Five of hydrogen's harmonic wavenumbers in crystalline ZnO and In₂O₃ were 5.3% from measured ones in r²SCAN (root mean square, with the stretches' anharmonicity taken out), which just misses our bar of 5%. HSE06's gap of amorphous InGaZnO₄ is 21% under measured ones, and DD-PBE0's and HISS's are 8 to 9% over.", "cell": {"name": "cell 4", "atoms": "In24 Ga24 Zn24 O96", "side_Å": 13.5, "film's_density_g/cm³": 5.24, "defects_per_cm³": "4e+20"}, "table_in_r²SCAN": {"columns": "the O and its metals; and at its lowest minimum, H's distances to that O and to the next in Å, the furthest move of an atom of the film in Å, and the energy. Energies are in eV, over the table's lowest.", "rows": ["72 InGaZn 1.010 1.67 0.5 0.34", "73 InGa2 0.972 2.36 1.0 0.71", "74 In2Ga 1.018 1.67 0.3 0.97", "75 Ga2Zn 1.030 1.54 0.9 0.39", "76 In2Zn2 0.977 2.12 1.1 0.63", "77 In3Zn 0.991 1.77 1.2 1.10", "78 In2GaZn 1.002 1.68 0.7 1.14", "79 InGaZn 0.980 2.11 1.3 1.23", "80 In3Ga 1.040 1.55 0.7 0.74", "81 InGaZn 0.982 1.92 0.6 1.10", "82 In2Ga 0.981 1.84 0.8 0.61", "83 InGaZn 0.969 2.29 0.9 0.82", "84 In2Zn 0.998 1.82 0.5 0.91", "85 Ga3 1.040 1.55 0.5 1.15", "86 Ga2Zn 0.965 2.58 0.4 0.91", "87 InGaZn 0.973 2.26 0.4 0.55", "88 InZn2 0.970 2.49 0.2 0.48", "89 In3 0.971 2.21 0.5 0.71", "90 In2Ga 1.027 1.49 0.4 0.45", "91 Ga2Zn 0.976 2.03 0.7 1.53", "92 InGaZn 0.970 2.52 1.3 0.83", "93 Ga2Zn 0.977 2.00 1.3 1.03", "94 Ga2Zn 0.972 2.50 0.2 1.09", "95 InGaZn 0.977 2.21 0.3 0.99", "96 In2Ga 0.971 2.48 0.3 0.63", "97 In2Zn2 0.968 2.30 1.1 1.12", "98 InGa2 0.973 2.33 0.3 1.61", "99 InZn2 0.967 2.48 1.0 0.32", "100 InGa2 0.971 2.59 1.4 0.68", "101 In2Ga 0.972 2.24 0.2 0.35", "102 Ga2Zn 0.976 2.05 0.7 0.60", "103 InGaZn 0.971 2.45 0.2 0.78", "104 In2Zn2 0.976 2.33 1.4 0.80", "105 InZn3 0.973 2.40 1.3 0.66", "106 In2Ga 0.974 2.11 0.4 0.51", "107 In2Ga 0.976 2.02 0.6 0.97", "108 Ga2Zn 0.970 2.65 0.2 1.38", "109 In2Ga 0.971 2.71 0.3 1.46", "110 InGaZn 0.987 1.94 0.3 1.53", "111 In3Zn 0.973 2.13 1.4 0.65", "112 In3Zn 1.017 1.49 2.2 0.91", "113 In2Ga 0.980 1.96 0.4 0.69", "114 In2Zn2 0.989 1.78 1.0 0.07", "115 InGaZn 0.964 2.91 1.2 0.73", "116 Ga2Zn 0.974 2.14 1.2 0.53", "117 GaZn2 0.972 2.19 0.4 1.09", "118 In2Zn 1.006 1.69 0.9 1.05", "119 In2Ga 0.971 2.51 1.4 0.81", "120 In2Ga 0.977 2.29 0.5 1.21", "121 InGa2 1.056 1.51 0.4 1.48", "122 In2GaZn 1.028 1.51 1.1 1.01", "123 Ga2Zn 1.082 1.43 0.3 0.72", "124 In2Zn2 0.979 2.07 1.1 0.64", "125 GaZn2 0.992 1.76 0.6 0.63", "126 GaZn3 0.969 2.57 0.8 0.75", "127 Ga2Zn 0.974 2.01 1.0 1.32", "128 In4 0.985 1.90 1.0 0.67", "129 InZn2 0.969 2.75 0.3 0.61", "130 GaZn2 0.972 2.13 1.7 0.69", "131 InGaZn 0.968 2.40 1.0 0.57", "132 In2Ga 0.983 2.17 0.4 1.50", "133 In2Ga2 0.979 2.04 1.0 1.48", "134 In2Ga 1.012 1.51 0.5 0.45", "135 In2GaZn 1.007 1.68 0.7 1.43", "136 InGaZn2 0.967 2.63 1.2 1.10", "137 InZn3 0.971 2.15 1.2 0.13", "138 Ga2Zn 0.967 2.99 1.1 1.28", "139 In2Zn 0.991 1.73 1.3 0.55", "140 In2Zn 0.980 1.83 2.1 0.00", "141 InGa2 0.967 2.52 0.8 1.00", "142 Ga2Zn 0.979 2.27 0.5 0.77", "143 InZn2 0.973 2.22 0.3 0.45", "144 In2Ga 0.980 2.04 0.5 1.04", "145 InGaZn2 0.973 2.10 1.5 0.45", "146 In2GaZn 0.985 1.90 0.6 0.52", "147 In2Ga 0.987 1.80 0.7 0.61", "148 Ga2Zn 0.972 2.67 0.3 1.16", "149 In3 1.037 1.54 0.8 0.44", "150 Ga2Zn2 1.031 1.52 1.6 0.48", "151 InGaZn 1.001 1.75 0.6 0.69", "152 Ga2Zn 0.990 1.94 0.4 1.20", "153 InGa2 0.970 2.54 0.9 1.07", "154 Ga2Zn 1.032 1.46 0.5 0.39", "155 InGaZn2 0.975 2.23 0.9 1.44", "156 In2GaZn 1.050 1.50 0.7 0.80", "157 GaZn3 0.976 2.04 0.7 1.08", "158 InGaZn 0.980 2.10 0.9 1.10", "159 InZn2 0.973 2.25 0.2 0.68", "160 In2Zn2 0.973 2.28 0.6 1.31", "161 InGa2 0.991 1.84 0.4 0.81", "162 In2Zn2 0.981 2.18 1.1 0.94", "163 GaZn3 0.978 2.04 0.4 1.21", "164 InGaZn 0.966 2.87 0.3 0.83", "165 In2Zn 0.969 2.56 0.5 0.74", "166 InGa2 1.016 1.64 0.8 0.40", "167 In2Ga 1.007 1.71 0.4 0.79"], "mean_eV": 0.84, "standard_deviation_eV": 0.35, "mean_by_metals_eV": {"InZn2": "0.51 at 5 sites", "In2Zn": "0.65 at 5 sites", "In2Zn2": "0.79 at 7 sites", "GaZn2": "0.80 at 3 sites", "In2Ga": "0.82 at 16 sites", "InGaZn": "0.86 at 14 sites", "In3Zn": "0.89 at 3 sites", "Ga2Zn": "0.95 at 15 sites", "InGa2": "0.97 at 8 sites", "In2GaZn": "0.98 at 5 sites", "InGaZn2": "1.00 at 3 sites", "GaZn3": "1.02 at 3 sites"}}, "cell's_gap_eV": {"r²SCAN": 1.56, "HSE06": 2.66, "DD-PBE0": 3.91, "HISS": 3.53, "HSE06, relaxed": 2.73}, "lowest_at_charge_+1": [{"site": "O 140 (In2Zn)", "its_metals_in_the_perfect_film_(and_how_many_O_each_has)": "Zn at 1.86 Å (4 O), In at 2.07 Å (5 O), In at 2.09 Å (6 O)", "hydrogen_is": "a hydroxyl", "hydrogen": [{"nearest_O_Å": 0.98, "next_O_Å": 1.83, "between_those_O_Å": 2.79, "nearest_O's_metals": "In at 2.11 Å (6 O), In at 2.14 Å (5 O)", "Bader_charge_e": 0.62}], "H's_wavenumbers_cm⁻¹": [3426, 1135, 659], "film's_change": {"furthest_move": "Zn by 2.07 Å", "move_over_0.5_Å": "2 Zn and 1 O", "bonds_broken": "1 In–O and 4 Zn–O", "bonds_made": "3 Zn–O"}, "atoms_within_3.5_Å_xyz": "H 0.00 0.00 0.00; O 0.92 0.00 0.35; O -1.77 0.35 -0.33; O -0.77 -1.62 -1.77; In 1.65 2.00 0.45; O -0.03 2.60 -0.65; In 1.66 -1.87 0.99; Ga -1.81 2.19 -0.58; Ga -1.83 -0.12 -2.27; Zn -1.40 -2.65 -0.31; O -0.49 -2.62 1.46; Zn -2.95 -0.19 1.02", "formation_energy_eV": {"r²SCAN": -1.15, "HSE06": -0.95, "DD-PBE0": -0.44, "HISS": -0.67, "HSE06, relaxed": -0.94}}, {"site": "O 114 (In2Zn2)", "its_metals_in_the_perfect_film_(and_how_many_O_each_has)": "Zn at 2.01 Å (4 O), Zn at 2.02 Å (4 O), In at 2.12 Å (5 O), In at 2.20 Å (5 O)", "hydrogen_is": "a hydroxyl", "hydrogen": [{"nearest_O_Å": 0.989, "next_O_Å": 1.78, "between_those_O_Å": 2.75, "nearest_O's_metals": "Zn at 2.12 Å (4 O), In at 2.19 Å (5 O), In at 2.27 Å (5 O)", "Bader_charge_e": 0.61}], "H's_wavenumbers_cm⁻¹": [3250, 1151, 865], "film's_change": {"furthest_move": "Zn by 1.01 Å", "move_over_0.5_Å": "1 Zn and 1 O", "bonds_broken": "2 Zn–O", "bonds_made": "1 Zn–O"}, "atoms_within_3.5_Å_xyz": "H 0.00 0.00 0.00; O -0.79 -0.58 0.13; O 1.32 1.02 -0.62; Zn -2.24 0.93 -0.23; O 1.63 -1.95 0.31; In -0.24 -2.53 -0.67; O -1.23 1.90 -1.52; Zn 1.90 1.73 1.06; In 2.59 -0.55 -1.06; O -1.88 1.20 1.78; In -1.88 -0.86 2.11; Ga 0.46 2.64 -1.26; Zn 1.45 -1.55 2.30; O 0.50 3.11 0.75; O 2.01 0.32 2.55; O -1.56 -1.90 -2.25; Zn -0.60 2.58 2.18", "formation_energy_eV": {"r²SCAN": -1.09, "HSE06": -0.9, "DD-PBE0": -0.39, "HISS": -0.63, "HSE06, relaxed": -0.86}}], "lowest_H⁻_at_charge_−1,_from_173_starts": [{"hydrogen_is": "H on metal", "hydrogen": [{"nearest_O_Å": 2.697, "its_metals": "In at 1.73 Å (4 O)", "Bader_charge_e": -0.33}], "H's_wavenumbers_cm⁻¹": [1754, 709, 364], "film's_change": {"furthest_move": "In by 0.42 Å"}, "atoms_within_3.5_Å_xyz": "H 0.00 0.00 0.00; In 0.49 -1.64 0.23; Ga 2.49 0.89 0.08; O 1.39 2.24 0.57; O -1.72 -2.09 -0.16; O 2.52 -0.76 0.83; O 2.22 0.69 -1.79; O -0.55 2.17 -1.92; O 1.34 -2.37 -1.63; O -3.06 0.75 -0.53; Ga -2.87 -1.03 -1.07; Ga 1.89 -0.99 -2.66", "formation_energy_eV": {"r²SCAN": 0.63, "HSE06": 0.41, "DD-PBE0": -0.12, "HISS": 0.06, "HSE06, relaxed": 0.38}}, {"hydrogen_is": "H on metal", "hydrogen": [{"nearest_O_Å": 2.519, "its_metals": "In at 1.84 Å (5 O), Zn at 2.23 Å (4 O)", "Bader_charge_e": -0.44}], "H's_wavenumbers_cm⁻¹": [1377, 737, 560], "film's_change": {"furthest_move": "O by 0.38 Å", "bonds_made": "1 Zn–O"}, "atoms_within_3.5_Å_xyz": "H 0.00 0.00 0.00; In 1.57 0.42 0.85; Zn 0.46 0.54 -2.12; O 1.84 1.36 -1.05; O 0.01 -2.63 -0.07; Zn -1.17 -1.81 -1.64; O -1.69 0.14 -2.25; Ga -0.16 -2.23 1.75; O 0.64 -1.40 -2.43; O 1.30 -1.28 2.31; O 0.47 1.30 2.71; O -1.58 -1.23 2.30; In 1.98 -2.40 -0.96; In -3.14 0.45 -0.78; O -2.89 -1.75 -0.61", "formation_energy_eV": {"r²SCAN": 0.78, "HSE06": 0.66, "DD-PBE0": 0.17, "HISS": 0.44, "HSE06, relaxed": 0.63}}], "level_(+1/−1)_with_H⁻_alone_at_−1,_from_the_conduction_edge_eV": {"r²SCAN": 0.89, "HSE06": 0.68, "DD-PBE0": 0.16, "HISS": 0.37, "HSE06, relaxed": 0.66}, "methods_agree_on_its_sign": true, "lowest_hydroxyls_beside_two_trapped_electrons_at_charge_−1,_from_360_starts": [{"hydrogen_is": "a hydroxyl", "hydrogen": [{"nearest_O_Å": 0.976, "next_O_Å": 2.0, "between_those_O_Å": 2.92, "nearest_O's_metals": "Zn at 1.96 Å (4 O), In at 2.16 Å (6 O)", "Bader_charge_e": 0.59}], "trapped_electrons": {"of_the_highest_filled_level": "In with 3 O has 32% (and gains 0.94 e), Zn with 4 O has 6% (and gains 0.11 e)", "closest_of_those_metals": "In–Zn at 2.84 Å, against 3.50 in the perfect film"}, "H's_wavenumbers_cm⁻¹": [3519, 1088, 681], "film's_change": {"furthest_move": "In by 2.31 Å", "move_over_0.5_Å": "2 In, 8 O and 2 Zn", "bonds_broken": "6 In–O and 1 Zn–O", "bonds_made": "3 In–O and 2 Zn–O"}, "atoms_within_3.5_Å_xyz": "H 0.00 0.00 0.00; O 0.23 0.68 0.66; O 0.25 -1.65 -1.09; Zn 1.95 1.47 0.13; Zn 0.11 -2.36 0.68; O -1.58 -1.51 1.28; In -1.15 0.42 2.31; O -1.61 0.49 -2.12; O 1.86 0.98 -1.85; Zn 1.91 -1.10 -1.82; In 0.02 1.80 -2.33; In -1.36 -1.68 -2.38; O -2.91 1.31 1.29", "formation_energy_eV": {"r²SCAN": -0.21, "HSE06": -0.4, "DD-PBE0": -0.86, "HISS": -0.62, "HSE06, relaxed": -0.44}}, {"hydrogen_is": "a hydroxyl", "hydrogen": [{"nearest_O_Å": 0.982, "next_O_Å": 1.9, "between_those_O_Å": 2.85, "nearest_O's_metals": "Zn at 1.98 Å (4 O), In at 2.17 Å (6 O)", "Bader_charge_e": 0.59}], "trapped_electrons": {"of_the_highest_filled_level": "In with 3 O has 33% (and gains 0.95 e)"}, "H's_wavenumbers_cm⁻¹": [3380, 1134, 787], "film's_change": {"furthest_move": "In by 2.17 Å", "move_over_0.5_Å": "2 In and 4 O", "bonds_broken": "6 In–O", "bonds_made": "3 In–O and 1 Zn–O"}, "atoms_within_3.5_Å_xyz": "H 0.00 0.00 0.00; O 0.15 0.78 0.58; O 0.25 -1.66 -0.88; Zn -0.02 -2.18 1.04; Zn 1.99 1.38 0.21; O -1.85 -1.34 1.02; In -1.16 0.43 2.28; O -1.60 0.41 -2.08; O 1.90 0.92 -1.76; Zn 1.91 -1.19 -1.69; In 0.05 1.71 -2.24; In -1.33 -1.80 -2.22; O -0.05 -1.14 3.08", "formation_energy_eV": {"r²SCAN": 0.09, "HSE06": -0.05, "DD-PBE0": -0.51, "HISS": -0.23, "HSE06, relaxed": -0.44}, "notes": ["Converging it again in HSE06 moved an atom by 1.1 Å, to another structure, whose energy is the one given."]}, {"hydrogen_is": "a hydroxyl", "hydrogen": [{"nearest_O_Å": 0.974, "next_O_Å": 2.25, "between_those_O_Å": 3.1, "nearest_O's_metals": "Zn at 2.06 Å (4 O), Zn at 2.22 Å (5 O), In at 2.24 Å (5 O)", "Bader_charge_e": 0.58}], "trapped_electrons": {"of_the_highest_filled_level": "In with 3 O has 28% (and gains 0.79 e), In with 5 O has 12% (and gains 0.26 e)", "closest_of_those_metals": "In–In at 2.92 Å, against 3.49 in the perfect film"}, "H's_wavenumbers_cm⁻¹": [3589, 878, 568], "film's_change": {"furthest_move": "O by 1.80 Å", "move_over_0.5_Å": "1 O", "bonds_broken": "1 In–O"}, "atoms_within_3.5_Å_xyz": "H 0.00 0.00 0.00; O -0.04 0.06 -0.97; O -0.51 -1.24 1.81; In -2.20 0.41 -1.44; Zn -0.24 -1.97 -1.85; Zn 1.35 0.45 -2.44; Ga 0.84 -2.39 1.39; O 1.56 1.16 2.14; In 2.86 0.21 0.53; O 0.98 -2.79 -0.44; O -2.96 0.10 0.55; O -2.06 -1.89 -1.16; O 2.73 1.15 -1.29; O 2.37 -1.45 1.78; O -1.83 2.60 -1.17", "formation_energy_eV": {"r²SCAN": 0.13, "HSE06": -0.06, "DD-PBE0": -0.53, "HISS": -0.24, "HSE06, relaxed": -0.11}}], "that_level_with_the_lower_of_H⁻_and_a_hydroxyl_beside_two_trapped_electrons_eV": {"r²SCAN": 0.47, "HSE06": 0.28, "DD-PBE0": -0.21, "HISS": 0.03, "HSE06, relaxed": 0.25}, "methods_agree_on_that_one's_sign": false, "notes": ["The defect was undone at 33 minima of charge +1, and the film gained under 0.05 eV at each."], "run_times": ["rough r²SCAN relaxations of a search, in our DFT code, 58 runs (168 to 169 atoms): 11 to 53 s each on one H200.", "rough r²SCAN relaxations of a search, in our DFT code, 19 runs (169 atoms): 29 to 47 s each on one H100.", "r²SCAN single points at the search's sites, with the search for lower states, in our DFT code, 4 runs (169 atoms): 96 to 123 s each on one H200.", "r²SCAN relaxation and single point, in our DFT code, 8 runs (168 to 169 atoms): 13 to 19 s each on one H200.", "single points in HSE06, DD-PBE0, HISS, with the search for lower states, in our DFT code, 12 runs (169 atoms): 39 to 79 s each on one H200.", "HSE06 relaxation and single point, in our DFT code, 6 runs (169 atoms): 21 to 43 s each on one H200.", "HSE06 relaxation and single point, in our DFT code, 7 runs (168 to 169 atoms): 23 to 44 s each on one H100.", "single points in HSE06, DD-PBE0, HISS, with the search for lower states, in our DFT code, 10 runs (168 to 169 atoms): 40 to 67 s each on one H100.", "single points in r²SCAN, HSE06, DD-PBE0, HISS, with the search for lower states, in our DFT code (168 atoms): 125 s on one H200.", "single points in HSE06, with the search for lower states, in our DFT code (168 atoms): 43 s on one H100.", "r²SCAN relaxation and single point, in our DFT code, 2 runs (169 atoms): 13 to 18 s each on one H100.", "the whole cell's rough r²SCAN force constants, by finite differences, in our DFT code, 10 runs (169 atoms): 117 to 248 s each on one H200.", "the whole cell's rough r²SCAN force constants, by finite differences, in our DFT code, 6 runs (169 atoms): 133 to 157 s each on one H100.", "r²SCAN saddle search and single point, in our DFT code, 4 runs (169 atoms): 14 to 20 s each on one H200.", "HSE06 saddle search and single point, in our DFT code, 3 runs (169 atoms): 37 to 41 s each on one H100.", "r²SCAN saddle search and single point, in our DFT code, 3 runs (169 atoms): 16 to 21 s each on one H100.", "HSE06 saddle search and single point, in our DFT code, 6 runs (169 atoms): 31 to 41 s each on one H200.", "the molecule H₂ in each method, in our DFT code (2 atoms): 47 s on one H200.", "r²SCAN saddle search and single point, in our DFT code, 2 runs (169 atoms): 350 to 384 s each on 8 vCPUs (Intel Xeon).", "r²SCAN force constants by finite differences, in our DFT code, 3 runs (169 atoms): 12 to 19 s each on one H100.", "r²SCAN force constants by finite differences, in our DFT code, 6 runs (169 atoms): 15 to 20 s each on one H200.", "rough r²SCAN relaxations of a search, in our DFT code, 96 runs (168 to 169 atoms): 230 to 3,618 s each on 4 vCPUs (AMD EPYC, Intel Xeon).", "r²SCAN relaxation and single point, in our DFT code, 4 runs (168 to 169 atoms): 212 to 1,012 s each on 8 vCPUs (AMD EPYC, Intel Xeon).", "r²SCAN force constants by finite differences, in our DFT code, 3 runs (169 atoms): 566 to 1,169 s each on 8 vCPUs (Intel Xeon)."]}